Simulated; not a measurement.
{"formula": "Ba2Rh4BiSb3", "space_group": "P-4m2", "property": "Mössbauer parameters", "of": {"nucleus": "121Sb"}, "method": {"name": "r²SCAN", "program": "dft", "known_error": "In our tests its isomer shifts missed 16 measured ones by 0.5 mm/s on average, and its quadrupole couplings missed 83 measured ones of various elements, three of them Sb's, by 10% in the median."}, "notes": ["The parameters are for atoms at rest. Velocities are for the γ ray of 37.13 keV. The coupling is eQVzz, for the ground level's tabulated quadrupole moment Q of −543 mb (Stone, IAEA, INDC(NDS)-0833, 2021). A site's number counts its element's sites in the structure's order.", "The isomer shift is against InSb, from the density at the nucleus by a straight line that is fitted to the measured shifts of 16 sites. In our tests that line put InSb itself at +0.47 mm/s, and not at zero. How well it ranks similar crystals hasn't been tested.", "Spin–orbit coupling is left out, which can move the gradients at and beside Bi and Sb. In our tests it moved some heavy elements' by next to nothing, and Bi's in Bi₂Se₃ by over half."], "values": {"sites": {"Sb1": {"isomer_shift_mm_per_s": 0.51, "quadrupole_coupling_mm_per_s": 7.92, "Vzz_1e21_V_per_m2": -18.1, "asymmetry": 0, "Vzz_axis": "along c"}, "Sb2": {"isomer_shift_mm_per_s": 1.47, "quadrupole_coupling_mm_per_s": 1.72, "Vzz_1e21_V_per_m2": -3.93, "asymmetry": 0.05, "Vzz_axis": "along c (towards a neighbouring Rh)"}}, "mean_isomer_shift_mm_per_s": 1.15}, "structure": {"cell": {"a": 4.725, "c": 10.602}, "sites": [["Ba", "2g", 0, 0.5, 0.2468], ["Rh", "1a", 0, 0, 0], ["Rh", "1b", 0.5, 0.5, 0], ["Rh", "2g", 0, 0.5, 0.6274], ["Bi", "1c", 0.5, 0.5, 0.5], ["Sb", "1d", 0, 0, 0.5], ["Sb", "2g", 0, 0.5, 0.8806]], "relaxed_in": "r²SCAN", "starting_structure": "a calculated one from the Alexandria database"}, "ground_state": {"method": "r²SCAN", "program": "dft", "energy_above_hull_meV_per_atom": 40, "magnetic_order": "none"}, "notes_on_the_results": {"notes": ["By Löwdin's projections, Sb1's valence shell holds 1.56 s and 3.31 p electrons, of which the p orbital along the axis of Vzz holds 1.24 electrons, and the two across it 1.04 each on average; Sb2's valence shell holds 1.50 s and 3.35 p electrons, of which the p orbital along the axis of Vzz holds 1.14 electrons, and the two across it 1.10 each on average. These counts move charge from anions to cations, so they compare only between sites with like neighbours, and to about 0.03 electron. In our tests an imbalance of under 0.2 electron followed the gradient poorly. In a few test crystals an s electron was worth about −19 mm/s of shift, and a p electron +1."]}, "run_times": {"this_property": ["r²SCAN single point with electric field gradients (10 atoms, 1,620 k-points): 28 s on 16 vCPUs (AMD EPYC).", "r²SCAN single point with electric field gradients (10 atoms, 768 k-points): 55 s on 4 vCPUs (AMD EPYC).", "r²SCAN single point (10 atoms, 384 k-points): 59 s on 4 vCPUs (AMD EPYC).", "Together these used 15 vCPU-minutes."]}}